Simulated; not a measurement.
{"series": "On CaF₂(111), SiL₄ hands one L to one Ca atom, and leaves with one of the surface's halogen atoms", "what_changes": "the ligand L", "about": "These values are gathered from the members' own records, and the series may have further members that aren't given here. A pair of members is compared in the methods that have both. The methods disagree on it if two put it in opposite orders, each by more than any stated margin, and it's otherwise too close to tell if one is within that margin. Signs are counted likewise. A percentage is null where the mean size is within the margin. Agreement between methods doesn't show that they're right.", "quantities": [{"quantity": "the barrier from the lowest earlier minimum on the surface to the saddle, in eV", "methods_and_checks": ["A model of a step in thermal atomic layer etching. Materials and reagents are varied systematically, so this pair needn't be a known or workable etch. A star marks what is bound to the surface. Each gas is the one written molecule, though some would condense or form dimers, as those of Al and Ga do strongly. Plane-wave PAW DFT on slabs in the DFT code, with no zero-point terms. A learned potential proposed the structures, r²SCAN+rVV10 converged them, and any other method is a single point on those. This sort missed our check against the temperatures at which chlorosilanes begin to exchange Cl for F on fluoride powders, which tests only an order. Over 14 cases, the path's highest point over the free reagent in r²SCAN+rVV10 put 16 of 22 like pairs (73%) in the measured order, where the mark was 75% and chance gives 50%. No other reagent or sort of surface was tested. Si(CH₃)₄, which doesn't react, lay above SiCl₄ on 5 of the 5 fluorides that have both values, where the mark was 5 of 6. No single step's measured barrier was found. RPBE has no dispersion term, so can put a state that dispersion binds, as it does a large adsorbed molecule, far too high. The methods' agreement is therefore also counted without it. A search with twice the effort and another seed led DFT to a highest saddle or a product over 0.1 eV lower in 8 of 28 repeated cases (by up to 1.19 eV), and to another sort of outcome in 3. On bare oxides alone, it found a lower one in 4 of 7. "], "members": [{"member": "CH₃", "note": "F* + Si(CH₃)₄ → CH₃* + SiF(CH₃)₃. Si goes to a bridging F of the same Ca atom. Its own record lists a doubt.", "r²SCAN+rVV10": 2.52, "HSE06-D3(BJ)": 2.56, "rev-vdW-DF2": 2.57, "RPBE": 2.84, "ωB97M-V": 2.56}, {"member": "Cl", "note": "F* + SiCl₄ → Cl* + SiFCl₃. Si goes to a bridging F of the same Ca atom.", "r²SCAN+rVV10": 0.36, "HSE06-D3(BJ)": 0.37, "rev-vdW-DF2": 0.49, "RPBE": 0.83, "ωB97M-V": 0.4}], "agreement": {"margin": 0.03, "all methods but RPBE": {"on_each_member's_sign": {"agree": 2, "disagree": 0}, "on_each_pair's_order": {"agree": 1, "disagree": 0}}, "all methods": {"on_each_member's_sign": {"agree": 2, "disagree": 0}, "on_each_pair's_order": {"agree": 1, "disagree": 0}}, "HSE06-D3(BJ) against r²SCAN+rVV10": {"on_each_member's_sign": {"agree": 2, "disagree": 0}, "on_each_pair's_order": {"agree": 1, "disagree": 0}, "mean_difference": 0.025, "mean_absolute_difference_as_percent_of_the_mean_size": 1.7, "mean_absolute_difference_in_changes_between_members_as_percent_of_their_mean_size": 1.4}, "rev-vdW-DF2 against r²SCAN+rVV10": {"on_each_member's_sign": {"agree": 2, "disagree": 0}, "on_each_pair's_order": {"agree": 1, "disagree": 0}, "mean_difference": 0.09, "mean_absolute_difference_as_percent_of_the_mean_size": 6.2, "mean_absolute_difference_in_changes_between_members_as_percent_of_their_mean_size": 3.7}, "ωB97M-V against r²SCAN+rVV10": {"on_each_member's_sign": {"agree": 2, "disagree": 0}, "on_each_pair's_order": {"agree": 1, "disagree": 0}, "mean_difference": 0.04, "mean_absolute_difference_as_percent_of_the_mean_size": 2.8, "mean_absolute_difference_in_changes_between_members_as_percent_of_their_mean_size": 0.0}, "RPBE against r²SCAN+rVV10": {"on_each_member's_sign": {"agree": 2, "disagree": 0}, "on_each_pair's_order": {"agree": 1, "disagree": 0}, "mean_difference": 0.395, "mean_absolute_difference_as_percent_of_the_mean_size": 27.4, "mean_absolute_difference_in_changes_between_members_as_percent_of_their_mean_size": 6.9}}}, {"quantity": "the largest rise on the whole way from the reactants to the products, any desorption included, in eV", "methods_and_checks": ["A model of a step in thermal atomic layer etching. Materials and reagents are varied systematically, so this pair needn't be a known or workable etch. A star marks what is bound to the surface. Each gas is the one written molecule, though some would condense or form dimers, as those of Al and Ga do strongly. Plane-wave PAW DFT on slabs in the DFT code, with no zero-point terms. A learned potential proposed the structures, r²SCAN+rVV10 converged them, and any other method is a single point on those. This sort missed our check against the temperatures at which chlorosilanes begin to exchange Cl for F on fluoride powders, which tests only an order. Over 14 cases, the path's highest point over the free reagent in r²SCAN+rVV10 put 16 of 22 like pairs (73%) in the measured order, where the mark was 75% and chance gives 50%. No other reagent or sort of surface was tested. Si(CH₃)₄, which doesn't react, lay above SiCl₄ on 5 of the 5 fluorides that have both values, where the mark was 5 of 6. No single step's measured barrier was found. RPBE has no dispersion term, so can put a state that dispersion binds, as it does a large adsorbed molecule, far too high. The methods' agreement is therefore also counted without it. A search with twice the effort and another seed led DFT to a highest saddle or a product over 0.1 eV lower in 8 of 28 repeated cases (by up to 1.19 eV), and to another sort of outcome in 3. On bare oxides alone, it found a lower one in 4 of 7. "], "members": [{"member": "CH₃", "note": "F* + Si(CH₃)₄ → CH₃* + SiF(CH₃)₃. Si goes to a bridging F of the same Ca atom. Its own record lists a doubt.", "r²SCAN+rVV10": 2.52, "HSE06-D3(BJ)": 2.56, "rev-vdW-DF2": 2.57, "RPBE": 3.07, "ωB97M-V": 2.56}, {"member": "Cl", "note": "F* + SiCl₄ → Cl* + SiFCl₃. Si goes to a bridging F of the same Ca atom.", "r²SCAN+rVV10": 0.52, "HSE06-D3(BJ)": 0.59, "rev-vdW-DF2": 0.49, "RPBE": 1.13, "ωB97M-V": 0.5}], "agreement": {"margin": 0.03, "all methods but RPBE": {"on_each_member's_sign": {"agree": 2, "disagree": 0}, "on_each_pair's_order": {"agree": 1, "disagree": 0}}, "all methods": {"on_each_member's_sign": {"agree": 2, "disagree": 0}, "on_each_pair's_order": {"agree": 1, "disagree": 0}}, "HSE06-D3(BJ) against r²SCAN+rVV10": {"on_each_member's_sign": {"agree": 2, "disagree": 0}, "on_each_pair's_order": {"agree": 1, "disagree": 0}, "mean_difference": 0.055, "mean_absolute_difference_as_percent_of_the_mean_size": 3.6, "mean_absolute_difference_in_changes_between_members_as_percent_of_their_mean_size": 1.5}, "rev-vdW-DF2 against r²SCAN+rVV10": {"on_each_member's_sign": {"agree": 2, "disagree": 0}, "on_each_pair's_order": {"agree": 1, "disagree": 0}, "mean_difference": 0.01, "mean_absolute_difference_as_percent_of_the_mean_size": 2.6, "mean_absolute_difference_in_changes_between_members_as_percent_of_their_mean_size": 4.0}, "ωB97M-V against r²SCAN+rVV10": {"on_each_member's_sign": {"agree": 2, "disagree": 0}, "on_each_pair's_order": {"agree": 1, "disagree": 0}, "mean_difference": 0.01, "mean_absolute_difference_as_percent_of_the_mean_size": 2.0, "mean_absolute_difference_in_changes_between_members_as_percent_of_their_mean_size": 3.0}, "RPBE against r²SCAN+rVV10": {"on_each_member's_sign": {"agree": 2, "disagree": 0}, "on_each_pair's_order": {"agree": 1, "disagree": 0}, "mean_difference": 0.58, "mean_absolute_difference_as_percent_of_the_mean_size": 38.2, "mean_absolute_difference_in_changes_between_members_as_percent_of_their_mean_size": 3.0}}}, {"quantity": "the saddle's energy from the gas, in eV", "methods_and_checks": ["A model of a step in thermal atomic layer etching. Materials and reagents are varied systematically, so this pair needn't be a known or workable etch. A star marks what is bound to the surface. Each gas is the one written molecule, though some would condense or form dimers, as those of Al and Ga do strongly. Plane-wave PAW DFT on slabs in the DFT code, with no zero-point terms. A learned potential proposed the structures, r²SCAN+rVV10 converged them, and any other method is a single point on those. This sort missed our check against the temperatures at which chlorosilanes begin to exchange Cl for F on fluoride powders, which tests only an order. Over 14 cases, the path's highest point over the free reagent in r²SCAN+rVV10 put 16 of 22 like pairs (73%) in the measured order, where the mark was 75% and chance gives 50%. No other reagent or sort of surface was tested. Si(CH₃)₄, which doesn't react, lay above SiCl₄ on 5 of the 5 fluorides that have both values, where the mark was 5 of 6. No single step's measured barrier was found. RPBE has no dispersion term, so can put a state that dispersion binds, as it does a large adsorbed molecule, far too high. The methods' agreement is therefore also counted without it. A search with twice the effort and another seed led DFT to a highest saddle or a product over 0.1 eV lower in 8 of 28 repeated cases (by up to 1.19 eV), and to another sort of outcome in 3. On bare oxides alone, it found a lower one in 4 of 7. "], "members": [{"member": "CH₃", "note": "F* + Si(CH₃)₄ → CH₃* + SiF(CH₃)₃. Si goes to a bridging F of the same Ca atom. Its own record lists a doubt.", "r²SCAN+rVV10": 2.17, "HSE06-D3(BJ)": 2.09, "rev-vdW-DF2": 2.3, "RPBE": 3.07, "ωB97M-V": 2.23}, {"member": "Cl", "note": "F* + SiCl₄ → Cl* + SiFCl₃. Si goes to a bridging F of the same Ca atom.", "r²SCAN+rVV10": -0.15, "HSE06-D3(BJ)": -0.28, "rev-vdW-DF2": 0.11, "RPBE": 1.13, "ωB97M-V": -0.09}], "agreement": {"margin": 0.03, "all methods but RPBE": {"on_each_member's_sign": {"agree": 1, "disagree": 1}, "on_each_pair's_order": {"agree": 1, "disagree": 0}}, "all methods": {"on_each_member's_sign": {"agree": 1, "disagree": 1}, "on_each_pair's_order": {"agree": 1, "disagree": 0}}, "HSE06-D3(BJ) against r²SCAN+rVV10": {"on_each_member's_sign": {"agree": 2, "disagree": 0}, "on_each_pair's_order": {"agree": 1, "disagree": 0}, "mean_difference": -0.105, "mean_absolute_difference_as_percent_of_the_mean_size": 9.1, "mean_absolute_difference_in_changes_between_members_as_percent_of_their_mean_size": 2.2}, "rev-vdW-DF2 against r²SCAN+rVV10": {"on_each_member's_sign": {"agree": 1, "disagree": 1}, "on_each_pair's_order": {"agree": 1, "disagree": 0}, "mean_difference": 0.195, "mean_absolute_difference_as_percent_of_the_mean_size": 16.8, "mean_absolute_difference_in_changes_between_members_as_percent_of_their_mean_size": 5.6}, "ωB97M-V against r²SCAN+rVV10": {"on_each_member's_sign": {"agree": 2, "disagree": 0}, "on_each_pair's_order": {"agree": 1, "disagree": 0}, "mean_difference": 0.06, "mean_absolute_difference_as_percent_of_the_mean_size": 5.2, "mean_absolute_difference_in_changes_between_members_as_percent_of_their_mean_size": 0.0}, "RPBE against r²SCAN+rVV10": {"on_each_member's_sign": {"agree": 1, "disagree": 1}, "on_each_pair's_order": {"agree": 1, "disagree": 0}, "mean_difference": 1.09, "mean_absolute_difference_as_percent_of_the_mean_size": 94.0, "mean_absolute_difference_in_changes_between_members_as_percent_of_their_mean_size": 16.4}}}, {"quantity": "the adsorption energy, in eV", "methods_and_checks": ["A model of a step in thermal atomic layer etching. Materials and reagents are varied systematically, so this pair needn't be a known or workable etch. A star marks what is bound to the surface. Each gas is the one written molecule, though some would condense or form dimers, as those of Al and Ga do strongly. Plane-wave PAW DFT on slabs in the DFT code, with no zero-point terms. A learned potential proposed the structures, r²SCAN+rVV10 converged them, and any other method is a single point on those. This sort missed our check against the temperatures at which chlorosilanes begin to exchange Cl for F on fluoride powders, which tests only an order. Over 14 cases, the path's highest point over the free reagent in r²SCAN+rVV10 put 16 of 22 like pairs (73%) in the measured order, where the mark was 75% and chance gives 50%. No other reagent or sort of surface was tested. Si(CH₃)₄, which doesn't react, lay above SiCl₄ on 5 of the 5 fluorides that have both values, where the mark was 5 of 6. No single step's measured barrier was found. RPBE has no dispersion term, so can put a state that dispersion binds, as it does a large adsorbed molecule, far too high. The methods' agreement is therefore also counted without it. A search with twice the effort and another seed led DFT to a highest saddle or a product over 0.1 eV lower in 8 of 28 repeated cases (by up to 1.19 eV), and to another sort of outcome in 3. On bare oxides alone, it found a lower one in 4 of 7. "], "members": [{"member": "CH₃", "note": "F* + Si(CH₃)₄ → CH₃* + SiF(CH₃)₃. Its own record lists a doubt.", "r²SCAN+rVV10": -0.35, "HSE06-D3(BJ)": -0.47, "rev-vdW-DF2": -0.27, "RPBE": 0.23, "ωB97M-V": -0.34}, {"member": "Cl", "note": "F* + SiCl₄ → Cl* + SiFCl₃. The gas is bound as an adduct, by its Si to the surface's F.", "r²SCAN+rVV10": -0.51, "HSE06-D3(BJ)": -0.66, "rev-vdW-DF2": -0.28, "RPBE": 0.7, "ωB97M-V": -0.45}], "agreement": {"margin": 0.03, "all methods but RPBE": {"on_each_member's_sign": {"agree": 2, "disagree": 0}, "on_each_pair's_order": {"agree": 0, "disagree": 0, "too_close_to_tell": 1}}, "all methods": {"on_each_member's_sign": {"agree": 0, "disagree": 2}, "on_each_pair's_order": {"agree": 0, "disagree": 1}}, "HSE06-D3(BJ) against r²SCAN+rVV10": {"on_each_member's_sign": {"agree": 2, "disagree": 0}, "on_each_pair's_order": {"agree": 1, "disagree": 0}, "mean_difference": -0.135, "mean_absolute_difference_as_percent_of_the_mean_size": 31.4, "mean_absolute_difference_in_changes_between_members_as_percent_of_their_mean_size": 18.8}, "rev-vdW-DF2 against r²SCAN+rVV10": {"on_each_member's_sign": {"agree": 2, "disagree": 0}, "on_each_pair's_order": {"agree": 0, "disagree": 0, "too_close_to_tell": 1}, "mean_difference": 0.155, "mean_absolute_difference_as_percent_of_the_mean_size": 36.0, "mean_absolute_difference_in_changes_between_members_as_percent_of_their_mean_size": 93.7}, "ωB97M-V against r²SCAN+rVV10": {"on_each_member's_sign": {"agree": 2, "disagree": 0}, "on_each_pair's_order": {"agree": 1, "disagree": 0}, "mean_difference": 0.035, "mean_absolute_difference_as_percent_of_the_mean_size": 8.1, "mean_absolute_difference_in_changes_between_members_as_percent_of_their_mean_size": 31.3}, "RPBE against r²SCAN+rVV10": {"on_each_member's_sign": {"agree": 0, "disagree": 2}, "on_each_pair's_order": {"agree": 0, "disagree": 1}, "mean_difference": 0.895, "mean_absolute_difference_as_percent_of_the_mean_size": 208.1, "mean_absolute_difference_in_changes_between_members_as_percent_of_their_mean_size": 393.7}}}, {"quantity": "the reaction energy, in eV", "methods_and_checks": ["A model of a step in thermal atomic layer etching. Materials and reagents are varied systematically, so this pair needn't be a known or workable etch. A star marks what is bound to the surface. Each gas is the one written molecule, though some would condense or form dimers, as those of Al and Ga do strongly. Plane-wave PAW DFT on slabs in the DFT code, with no zero-point terms. A learned potential proposed the structures, r²SCAN+rVV10 converged them, and any other method is a single point on those. This sort missed our check against the temperatures at which chlorosilanes begin to exchange Cl for F on fluoride powders, which tests only an order. Over 14 cases, the path's highest point over the free reagent in r²SCAN+rVV10 put 16 of 22 like pairs (73%) in the measured order, where the mark was 75% and chance gives 50%. No other reagent or sort of surface was tested. Si(CH₃)₄, which doesn't react, lay above SiCl₄ on 5 of the 5 fluorides that have both values, where the mark was 5 of 6. No single step's measured barrier was found. RPBE has no dispersion term, so can put a state that dispersion binds, as it does a large adsorbed molecule, far too high. The methods' agreement is therefore also counted without it. A search with twice the effort and another seed led DFT to a highest saddle or a product over 0.1 eV lower in 8 of 28 repeated cases (by up to 1.19 eV), and to another sort of outcome in 3. On bare oxides alone, it found a lower one in 4 of 7. "], "members": [{"member": "CH₃", "note": "F* + Si(CH₃)₄ → CH₃* + SiF(CH₃)₃. Its own record lists a doubt.", "r²SCAN+rVV10": 1.51, "HSE06-D3(BJ)": 1.5, "rev-vdW-DF2": 1.55, "RPBE": 1.64, "ωB97M-V": 1.5}, {"member": "Cl", "note": "F* + SiCl₄ → Cl* + SiFCl₃.", "r²SCAN+rVV10": -0.73, "HSE06-D3(BJ)": -0.76, "rev-vdW-DF2": -0.59, "RPBE": -0.45, "ωB97M-V": -0.72}], "agreement": {"margin": 0.03, "all methods but RPBE": {"on_each_member's_sign": {"agree": 2, "disagree": 0}, "on_each_pair's_order": {"agree": 1, "disagree": 0}}, "all methods": {"on_each_member's_sign": {"agree": 2, "disagree": 0}, "on_each_pair's_order": {"agree": 1, "disagree": 0}}, "HSE06-D3(BJ) against r²SCAN+rVV10": {"on_each_member's_sign": {"agree": 2, "disagree": 0}, "on_each_pair's_order": {"agree": 1, "disagree": 0}, "mean_difference": -0.02, "mean_absolute_difference_as_percent_of_the_mean_size": 1.8, "mean_absolute_difference_in_changes_between_members_as_percent_of_their_mean_size": 0.9}, "rev-vdW-DF2 against r²SCAN+rVV10": {"on_each_member's_sign": {"agree": 2, "disagree": 0}, "on_each_pair's_order": {"agree": 1, "disagree": 0}, "mean_difference": 0.09, "mean_absolute_difference_as_percent_of_the_mean_size": 8.0, "mean_absolute_difference_in_changes_between_members_as_percent_of_their_mean_size": 4.5}, "ωB97M-V against r²SCAN+rVV10": {"on_each_member's_sign": {"agree": 2, "disagree": 0}, "on_each_pair's_order": {"agree": 1, "disagree": 0}, "mean_difference": 0.0, "mean_absolute_difference_as_percent_of_the_mean_size": 0.9, "mean_absolute_difference_in_changes_between_members_as_percent_of_their_mean_size": 0.9}, "RPBE against r²SCAN+rVV10": {"on_each_member's_sign": {"agree": 2, "disagree": 0}, "on_each_pair's_order": {"agree": 1, "disagree": 0}, "mean_difference": 0.205, "mean_absolute_difference_as_percent_of_the_mean_size": 18.3, "mean_absolute_difference_in_changes_between_members_as_percent_of_their_mean_size": 6.7}}}]}